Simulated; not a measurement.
{"formula": "Y3Cu3Sb4", "space_group": "I-43d", "property": "point defect", "of": {"defect": "Y on Cu's site"}, "method": {"name": "HSE06 supercell at one k-point, with the atoms held where r²SCAN left them after a search in PBEsol, and corrected for its size", "program": "VASP 6.6.1, with our DFT code for the band gap and the permittivities, our DFT code for the step to the valence-band top, and pydefect 0.10.1 for the correction", "known_error": "This sort of defect wasn't checked systematically, but donors' levels deeper than 0.1 eV were 0.3 eV from measured ones on average, and anion vacancies' 0.5 eV. Any check of this hybrid's levels against measurement, here or in the notes, used r²SCAN's step from the supercell's highest filled level to the valence-band top. None was repeated with the hybrid's own step, which is used here. That step is calculated in our DFT code, and is taken to be the same in VASP."}, "notes": ["Charges from +2 to −4 were calculated, in a supercell of 60 atoms whose images lie 9.6 Å apart. There, at one mean-value k-point, away from Γ, VASP relaxed 31 defect structures with PBEsol, and then, with r²SCAN, the best at each charge that the defect held. A relaxation stops, often at its first step in the second functional, once it is predicted to gain under 4 meV more in the first or 8 meV in the second, and that gain is counted. One that runs out of steps may have up to 50 meV left. The size correction (after Kumagai and Oba) uses a static permittivity of 28, from our DFT code's perturbation theory with r²SCAN. That functional gives this crystal a direct gap of only 0.48 eV, so the permittivity is a rough one, from a coarse k-mesh that avoids the points of high symmetry.", "Only the nearest neighbours are listed, so longer bonds may be left out."], "caution": "Some of these results are doubtful; see the notes after them.", "values": {"host_band_gap_eV": 0.63, "stable_charges": [2, 1, 0], "further_charges_may_be_stable": true, "transition_levels": [{"charges": "+2/+1", "above_valence_band_eV": 0.45, "below_conduction_band_eV": 0.18}, {"charges": "+1/0", "above_valence_band_eV": null, "below_conduction_band_eV": null}]}, "structure": {"cell": {"a": 9.569}, "sites": [["Y", "12a", 0.375, 0, 0.25], ["Cu", "12b", 0.875, 0, 0.25], ["Sb", "16c", 0.0782, 0.0782, 0.0782]], "relaxed_in": "r²SCAN", "starting_structure": "a calculated one from the Materials Project"}, "ground_state": {"method": "r²SCAN", "program": "our DFT code", "energy_above_hull_meV_per_atom": 8, "magnetic_order": "none"}, "notes_on_the_results": {"notes": ["VASP then ran HSE06 on six of the defect's structures and on the perfect cell, with the atoms held. Those are the states that were stable in r²SCAN or might become so, and the hybrid hasn't tested any other charge. The valence-band top is the perfect cell's highest level, moved by HSE06's own step from its k-point to the true top, and the gap of 0.6 eV is HSE06's by our DFT code. These values leave out spin–orbit coupling, which narrows the ground state's gap by 0.09 eV. The step from the perfect cell's highest filled level to the valence-band top is 0.19 eV, by two HSE06 runs in our DFT code on r²SCAN's structures: the perfect supercell at its one k-point, and the crystal's own cell on a k-mesh. Having only one k-point shifts that level, usually downwards through the exact exchange, and counting the step from it cancels that error.", "As the Fermi level rises through the gap, the defect's charge goes from +2 to +1, then 0. (+2/+1) lies 0.45 eV above the valence-band top and 0.18 eV below the conduction-band bottom. (+1/0) isn't settled: at a charge of 0, a further electron may well be held like the one before it, but this method can't show by how much. It isn't known whether the defect can turn negative.", "Counting from the valence-band top, the study from r²SCAN's energies, in the same gap, has (+2/+1) at 0.48 eV; (+1/0) not settled.", "At a charge of +2, it has 4 Sb at 2.85 Å and 4 Y at 3.20 to 3.24 Å, where Cu had 4 Sb at 2.65 Å and 4 Y at 2.93 Å. At a charge of +1, with one unpaired electron and 70% of the atoms' spin on three Y, it has 4 Sb at 2.83 to 2.88 Å and 4 Y at 3.13 to 3.27 Å, where Cu had 4 Sb at 2.65 Å and 4 Y at 2.93 Å.", "These further numbers aren't settled. By HSE06's own states, at +2, +1, 0 and −1, (+1/0) lies 0.07 eV inside the conduction band.", "The remaining notes are on the crystal's structure and ground state.", "In r²SCAN, a gap as narrow as this crystal's is often half the real one, or less."]}, "run_times": {"this_property": ["Our DFT code, r²SCAN single point (20 atoms, 3×3×3 k-mesh): 8 s on 4 vCPUs (Intel Xeon 6975P-C).", "Our DFT code, HSE06 single point with band energies (20 atoms, 32 k-points, bands at 1 k-point): 2.5 min on 16 vCPUs (AMD EPYC).", "Our DFT code, r²SCAN single point with band energies (20 atoms, 4×4×4 k-mesh, bands at 4 k-points): 22 s on 4 vCPUs (AMD EPYC).", "Our DFT code, r²SCAN DFPT permittivity and Born charges with their ground state (20 atoms, 3×3×3 k-mesh): 4.9 min on 16 vCPUs (AMD EPYC).", "Our DFT code, r²SCAN DFPT Γ-point phonons with their ground state (20 atoms, 3×3×3 k-mesh): 21 min on 16 vCPUs (AMD EPYC).", "pydefect, finite-size charge corrections, 42 runs: 2 to 6 s each on 4 vCPUs, summing to 1.8 min.", "Our DFT code, HSE06 single point of the perfect supercell for the step to the valence-band top (60 atoms, 1 k-point): 19 s on 16 vCPUs (Intel Xeon).", "Our DFT code, HSE06 single point with band edges for the step to the valence-band top (20 atoms, 64 k-points): 42 s on 16 vCPUs (Intel Xeon).", "Its runs, timed or not, include those on the perfect crystal, and the semilocal search for the defect's structures."]}}